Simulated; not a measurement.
{"formula": "IrSb3", "space_group": "Im-3", "property": "quasiparticle band gap", "method": {"name": "G₀W₀ from r²SCAN with the DFT code's correction for the incomplete basis, without phonons or spin–orbit coupling, but for the values that name the coupling", "program": "The DFT code, with the basis correction from", "known_error": "In our tests on 13 compounds of Ru, Pd, Os, Ir or Pt, G₀W₀ from r²SCAN with the basis correction and the self-energy's diagonal alone missed 8 measured band gaps by 0.1 eV on average (by 13% in the median) and by 0.3 at worst, and was too wide in 5 and too narrow in 3. It lay from 0.12 eV below to 0.54 eV above the 5 measured optical gaps, which excitons can lower, and differed from them by 10% in the median. Spin–orbit coupling was included in those tests."}, "notes": ["For the gap with spin–orbit coupling, each band edge is moved as the coupling moves it in r²SCAN."], "values": {"band_gap_eV": 0.51, "gap_type": "direct", "valence_top_at": "Γ", "conduction_bottom_at": "Γ", "least_direct_gap_eV": 0.51, "numerical_error_eV": 0.25, "quasiparticle_weight_at_valence_top": 0.76, "quasiparticle_weight_at_conduction_bottom": 0.74, "gap_between_the_same_states_in_r²SCAN_eV": 0.36, "gap_between_the_same_states_with_bare_exchange_eV": 4.4, "band_gap_with_spin_orbit_eV": 0.52, "least_direct_gap_with_spin_orbit_eV": 0.52}, "structure": {"cell": {"a": 9.327}, "sites": [["Ir", "8c", 0.25, 0.25, 0.25], ["Sb", "24g", 0, 0.1534, 0.3397]], "relaxed_in": "r²SCAN", "starting_structure": "a measured one from the Crystallography Open Database"}, "ground_state": {"method": "r²SCAN", "program": "dft", "energy_above_hull_meV_per_atom": 0, "band_gap_eV": 0.36, "band_gap_with_spin_orbit_eV": 0.37, "magnetic_order": "none"}, "notes_on_the_results": {"notes": ["On 32 k-points, with the screening and the empty bands cut off at 100 eV, G₀W₀'s gap is an unconverged 0.89 eV between the final edge states. Extrapolating the mesh, from 16 and 32 points, changes that by +0.02 eV. The DFT code's own correction for the incomplete basis, taken from two further runs on that finer mesh, one without it and one with it and with the program's own choice of bands and screening cutoff, changes it by −0.41 eV. The numerical error is about ±0.25 eV, mostly from the basis. The basis's share of that error isn't measured for this crystal, but is taken as 40% of the correction, and at least 0.25 eV.", "The compact d levels of Ir converge very slowly with the basis in GW, so where they form a band edge, the gap rests on the DFT code's correction for that basis, and may be off by a few tenths of an eV. Its accuracy isn't established for Ir, where the error may be larger.", "Spin–orbit coupling changes r²SCAN's gap by under 0.02 eV.", "With the coupling, r²SCAN's least direct gap is 0.37 eV. Its bands are taken not to be inverted, since the states on the gap's two sides don't exchange their weights on the elements.", "As is usual, this G₀W₀ takes only the self-energy's diagonal, and linearises the quasiparticle equation. The weights Z are from the runs without the basis correction.", "The DFT code gives the quasiparticle levels and their correction for the basis, and our own scripts extrapolate them in k-points and interpolate them onto a denser mesh of k-points."]}, "run_times": {"this_property": ["G₀W₀@r²SCAN quasiparticle energies with their ground state, 2 runs (16 atoms, 1,045 bands, 100 eV screening cutoff): 26 s (16 k-points) and 27 s (32 k-points) on 16 vCPUs (AMD EPYC).", "G₀W₀@r²SCAN quasiparticle energies without the basis correction, with their ground state (16 atoms, 32 k-points, 1,045 bands, 100 eV screening cutoff): 4.6 min on 4 vCPUs (Intel Xeon).", "G₀W₀@r²SCAN quasiparticle energies with the basis correction, with their ground state (16 atoms, 32 k-points, 659 bands, 100 eV screening cutoff): 3.2 min on 4 vCPUs (Intel Xeon).", "r²SCAN+SOC single point with band energies, 2 runs (16 atoms, 32 k-points): 20 s (with a search for the band edges over many further k-points) and 24 s (bands at 7 k-points) on 16 vCPUs.", "r²SCAN single point with band energies (16 atoms, 32 k-points, bands at 7 k-points): 15 s on 4 vCPUs (AMD EPYC).", "Together these used 58 vCPU-minutes."]}}